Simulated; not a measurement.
{"formula": "FrH5I2O6F4", "space_group": "P2_1/c", "property": "relaxed structure and formation energy", "method": {"name": "r²SCAN", "program": "dft", "known_error": "On oxides and halides in our tests, it missed measured formation enthalpies by 0.07 eV per atom and volumes by 1% on average."}, "notes": ["A learned potential took the relaxation's first steps, and DFT finished it. No distortion of lower symmetry was looked for, except any that an order of spins or orbitals brings, so the crystal may be unstable against one.", "The values with spin–orbit coupling rest on a further run, with no atom moved. All the others leave it out.", "The hull is built from a list of measured and predicted phases of these elements, in the same method. Most of those were relaxed by a learned potential and then loosely by DFT, which in a few left the potential's cell as it was.", "The formation energy leaves out zero-point energy, which matters with so much hydrogen.", "A label such as H1 counts that element's sites, in the structure's order.", "Our list of phases has no other structure of this formula, so none was compared.", "Nearly all the compounds of Fr from which the hull is built are copies of like elements' compounds, so a missing competing phase is likelier than usual.", "Francium has no stable isotope, so this crystal is radioactive.", "The gap in r²SCAN is typically 20 to 30% too narrow, by our tests.", "With spin–orbit coupling a gap in r²SCAN is usually too narrow, so it needn't be nearer the real one than the gap without."], "values": {"formation_energy_eV_per_atom": -1.225, "energy_above_hull_meV_per_atom": 0, "band_gap_eV": 4.52, "gap_is_direct": true, "least_direct_gap_eV": 4.52, "density_g_per_cm3": 4.27, "volume_Å3_per_atom": 14.13, "magnetic_order": "none", "formation_energy_with_spin_orbit_eV_per_atom": -1.218, "band_gap_with_spin_orbit_eV": 4.4, "least_direct_gap_with_spin_orbit_eV": 4.4, "dimensions_of_bonding": 3, "is_polar": false, "nearest_neighbours_Å": {"H–O": 0.99, "I–O": 1.77, "I–F": 2.0, "Fr–F": 3.15}, "neighbours": {"Fr": "8 F at 3.15 to 3.29 Å and 4 O (2 at 3.37 and 2 at 3.72 Å)", "H1": "2 O at 1.21 Å (180° apart)", "H2 and H3": "1 O at 0.99 to 1.00 Å, facing 1 O at 1.69 to 1.73 Å (O–H···O 174 to 175°)", "I": "2 O at 1.77 and 1.82 Å (101° apart) and 2 F at 2.00 and 2.01 Å", "O1": "3 H (1 at 0.99, 1 at 1.00 and 1 at 1.21 Å) and 1 Fr at 3.37 Å", "O2": "1 I at 1.77 Å and 1 Fr at 3.72 Å", "O3": "2 H at 1.69 and 1.73 Å (bonded to other atoms) and 1 I at 1.82 Å", "F1 and F2": "1 I at 2.00 to 2.01 Å and 2 Fr at 3.15 to 3.29 Å"}, "lowest_mixture_of_other_formulas": [{"formula": "H2O", "space_group": "Cmc2_1", "share_of_atoms": 0.389, "formation_energy_eV_per_atom": -1.045, "structure_is_from": "the Materials Project"}, {"formula": "FrIOF4", "space_group": "Pnma", "share_of_atoms": 0.389, "formation_energy_eV_per_atom": -1.88, "structure_is_by_analogy": true}, {"formula": "HI3O8", "space_group": "P2_1/c", "share_of_atoms": 0.222, "formation_energy_eV_per_atom": -0.328, "structure_is_from": "the Materials Project"}], "energy_above_that_mixture_meV_per_atom": -15}, "structure": {"cell": {"a": 4.51, "b": 8.022, "c": 14.061, "beta": 91.06}, "sites": [["Fr", "2a", 0, 0, 0], ["H", "2c", 0, 0, 0.5], ["H", "4e", 0.1697, 0.0725, 0.3931], ["H", "4e", 0.1868, 0.5754, 0.1048], ["I", "4e", 0.4854, 0.1841, 0.7069], ["O", "4e", 0.0041, 0.5957, 0.0663], ["O", "4e", 0.0951, 0.2117, 0.7056], ["O", "4e", 0.4856, 0.0292, 0.335], ["F", "4e", 0.4852, 0.0919, 0.8395], ["F", "4e", 0.4929, 0.7471, 0.4298]], "relaxed_in": "r²SCAN", "before_relaxation": {"source": "a guess, made by putting other elements into another crystal's structure, with its cell estimated from like compounds, by learned potentials and a fit to DFT's volumes", "space_group": "P2_1/c", "cell": {"a": 4.504, "b": 8.08, "c": 14.029, "beta": 90.41}, "sites": [["Fr", "2a", 0, 0, 0], ["H", "2c", 0, 0, 0.5], ["H", "4e", 0.1696, 0.0746, 0.3937], ["H", "4e", 0.1897, 0.5756, 0.1036], ["I", "4e", 0.4778, 0.1898, 0.7048], ["O", "4e", 0.006, 0.5979, 0.0653], ["O", "4e", 0.0816, 0.2187, 0.7044], ["O", "4e", 0.4928, 0.0244, 0.3384], ["F", "4e", 0.477, 0.0967, 0.8388], ["F", "4e", 0.4951, 0.7371, 0.433]]}}, "notes_on_the_results": {"notes": ["The formation energy is relative to bcc Fr (a calculated form, as the solid has never been made), H₂ molecules, solid I₂, O₂ molecules and F₂ molecules.", "The relaxed crystal is itself among the listed phases, one built by analogy with a form of CsH₅I₂O₆F₄.", "No moments survive from a start with parallel spins.", "The band gap is direct, at the zone-boundary point k = (0.5, 0, 0). Here k is in the reciprocal axes of the conventional cell."]}, "run_times": {"relaxation_and_ground_state": ["The learned potential PET-MAD, first guess at the structure, which DFT may not use (36 atoms): 21 s on 4 vCPUs (AMD EPYC).", "r²SCAN single point, 2 runs (36 atoms): 33 s (72 k-points) and 52 s (24 k-points, spin-polarised) on 16 vCPUs (Intel Xeon).", "r²SCAN single point (36 atoms, 12 k-points): 34 s on 4 vCPUs (Intel Xeon).", "r²SCAN relaxation (36 atoms, 24 k-points, 8 steps): 93 s on 16 vCPUs (Intel Xeon).", "r²SCAN single point with band energies, 3 runs (36 atoms, 24 k-points): from 18 s (bands at 15 k-points) to 28 s (bands at 52 k-points) on 16 vCPUs (Intel Xeon), summing to 69 s.", "r²SCAN+SOC single point with band energies, 2 runs (36 atoms, 12 k-points): 3.4 min (bands at 12 k-points) and 35 min (with a search for the band edges over many further k-points) on 16 vCPUs (Intel Xeon).", "Together these used 11 vCPU-hours."]}}